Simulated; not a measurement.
{"formula": "BaAgTeF", "space_group": "P4/nmm", "property": "point defect", "of": {"defect": "Ba vacancy"}, "method": {"name": "HSE06 supercell at one k-point, with the atoms held where r²SCAN+rVV10 left them after a search in PBEsol, and corrected for its size", "program": "VASP 6.6.1, with our DFT code for the band gap and the permittivities, and pydefect 0.10.1 for the correction"}, "notes": ["Charges from +2 to −2 were calculated, in a supercell of 48 atoms whose images lie 10.1 Å apart. There, at one mean-value k-point, away from Γ, VASP relaxed 16 defect structures with PBEsol, and then, with r²SCAN+rVV10, the best at each charge that the defect held. A relaxation stops, often at its first step in the second functional, once it is predicted to gain under 4 meV more in the first or 8 meV in the second, and that gain is counted. One that runs out of steps may have up to 50 meV left. The size correction (after Kumagai and Oba) uses a static permittivity of 12.3 to 13.2 by axis.", "At a charge of 0 or above, the vacancy's holes can bond the anions around it in many ways. So further starting structures brought those anions together, or moved one towards the empty site. The most promising new structures, if any, were also relaxed in r²SCAN+rVV10, and count where it finds them clearly lower. A still lower one isn't ruled out.", "The remaining notes are on the crystal's structure and ground state.", "r²SCAN+rVV10 puts Cu's and Ag's filled d levels too high, so such a compound's gap is typically 0.6 to 1.1 eV too narrow, and can close.", "With spin–orbit coupling a gap in r²SCAN+rVV10 is usually too narrow, so it needn't be nearer the real one than the gap without."], "caution": "Some of these results are doubtful; see the notes after them.", "values": {"host_band_gap_eV": 2.52, "stable_charges": null, "transition_levels": [{"charges": "0/-1", "above_valence_band_eV": null, "below_conduction_band_eV": null}, {"charges": "-1/-2", "above_valence_band_eV": null, "below_conduction_band_eV": null}]}, "structure": {"origin_choice": 2, "cell": {"a": 4.529, "c": 9.544}, "sites": [["Ag", "2a", 0.75, 0.25, 0], ["Ba", "2c", 0.25, 0.25, 0.3538], ["Te", "2c", 0.25, 0.25, 0.8129], ["F", "2b", 0.75, 0.25, 0.5]], "relaxed_in": "r²SCAN+rVV10", "starting_structure": "a calculated one from the Materials Project"}, "ground_state": {"method": "r²SCAN+rVV10", "program": "our DFT code", "energy_above_hull_meV_per_atom": 0, "magnetic_order": "none"}, "notes_on_the_results": {"notes": ["VASP then ran HSE06 on two of the defect's structures and on the perfect cell, with the atoms held. Those are the states that were stable in r²SCAN or might become so, and the hybrid hasn't tested any other charge. The valence-band top is the perfect cell's highest level, moved by r²SCAN's step from its k-point to the true top, and the gap of 2.5 eV is HSE06's by our DFT code. These values leave out spin–orbit coupling, which narrows the ground state's gap by 0.20 eV.", "As the Fermi level rises through the gap, the defect's charge seems to go from 0 to −1, then −2. (0/−1) isn't settled: at a charge of 0, a further hole may well be held like the one before it, but this method can't show by how much. (−1/−2) isn't settled: at a charge of −1, no state was found that holds its hole, but with a calculated band mass of 0.82 free-electron masses that would be bound too tightly for a hydrogen-like model. It isn't known whether the defect can turn positive.", "Counting from the valence-band top, the study from r²SCAN+rVV10's energies, in the same gap, has (0/−1) not settled; (−1/−2) not settled. Not all of that study's levels are settled.", "At a charge of −2, its 4 nearest F (at first 2.66 Å away) move about 0.3 Å outwards.", "In HSE06 some of the charge is in a band at a charge of −1, so that state is left out.", "These further numbers aren't settled. A state at a charge of −1 isn't counted, since some of the charge is in a band. If it is counted, then by HSE06's own states, at −1 and −2, (−1/−2) lies 0.40 eV above the valence-band top. The energy of so spread a hole depends on the cell. At its one k-point, the perfect crystal's highest filled level lies 0.15 eV below the valence-band top, and the hole gains up to 0.11 eV by exchange with itself.", "HSE06 often makes so wide a gap too narrow, by a few tenths of an eV or, in the widest, by over 2 eV, so levels may lie further from one edge or both than is given, and one just inside the true gap may be missed."], "on_the_method": {"known_error": "This sort of defect wasn't checked systematically, but donors' levels deeper than 0.1 eV were 0.3 eV from measured ones on average, and anion vacancies' 0.5 eV."}}, "run_times": {"this_property": ["Our DFT code, r²SCAN single point, 2 runs (8 atoms): 11 s (75 k-points) and 11 s (192 k-points) on 4 vCPUs (AMD EPYC).", "Our DFT code, r²SCAN single point with band energies, 2 runs (8 atoms, 75 k-points): 9 s (bands at 3 k-points) and 17 s (bands at 58 k-points) on 4 vCPUs (AMD EPYC).", "Our DFT code, HSE06 single point with band energies (8 atoms, 75 k-points, bands at 2 k-points): 44 s on 16 vCPUs (AMD EPYC).", "Our DFT code, r²SCAN single point with band energies (8 atoms, 147 k-points, bands at 4 k-points): 9 s on 4 vCPUs (AMD EPYC).", "Our DFT code, r²SCAN DFPT Γ-point phonons, permittivity and Born charges with their ground state (8 atoms, 72 k-points, further k-points of its own for the field's response): 36 s on 16 vCPUs (AMD EPYC).", "pydefect, finite-size charge corrections, 12 runs: 2 to 3 s each on 4 vCPUs, summing to 27 s.", "Its runs, timed or not, include those on the perfect crystal, and the semilocal search for the defect's structures."]}}